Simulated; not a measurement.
{"formula": "Mg3Ga2Br8", "space_group": "C2/m", "property": "spin–orbit splittings at the band edges", "method": {"name": "r²SCAN with spin–orbit coupling", "program": "dft", "known_error": "In our tests on 11 semiconductors with no atom heavier than tellurium, r²SCAN's split-off energies were typically 5% under the measured ones (in Carrier and Wei, arXiv:cond-mat/0403409), while its gaps are usually too narrow, and its spin splittings have had only one test against measurement (Sakano et al., arXiv:1205.3005)."}, "notes": ["The bands, and so the gap, were made self-consistent with spin–orbit coupling, with no atom moved.", "The crystal has an inversion, which with time reversal keeps every level twofold, so no band's spins are split.", "Coordinates of k are in the reciprocal axes of the conventional cell.", "The remaining notes are on the crystal's structure and ground state.", "The gap of a halide in r²SCAN+rVV10 is typically 25 to 35% too narrow, by our tests."], "structure": {"cell": {"a": 15.165, "b": 7.779, "c": 6.785, "beta": 107.68}, "sites": [["Mg", "2a", 0, 0, 0], ["Mg", "4h", 0, 0.2574, 0.5], ["Ga", "4i", 0.2737, 0, 0.8433], ["Br", "4i", 0.1023, 0, 0.4004], ["Br", "4i", 0.3894, 0, 0.5594], ["Br", "8j", 0.1024, 0.2389, 0.8969]], "relaxed_in": "r²SCAN+rVV10", "starting_structure": "a calculated one from the Alexandria database"}, "values": {"r²SCAN_gap_without_the_coupling_eV": 3.58, "r²SCAN_gap_with_the_coupling_eV": 3.56, "valence_top_at": "near k = (1, 0.25, 0)", "conduction_bottom_at": "zone-boundary point k = (1, 0, 0)", "valence_spin_splitting_meV": 0, "valence_spin_splitting_coefficient_α_eV_Å": 0, "conduction_spin_splitting_meV": 0, "conduction_spin_splitting_coefficient_α_eV_Å": 0}, "ground_state": {"method": "r²SCAN+rVV10", "program": "dft", "energy_above_hull_meV_per_atom": 84, "magnetic_order": "none"}, "notes_on_the_results": {"notes": ["Without the coupling, neither edge is a threefold level that lies clear of the other bands, so no split-off energy is given."]}, "run_times": {"this_property": ["r²SCAN single point (13 atoms, 30 k-points): 13 s on 4 vCPUs (Intel Xeon).", "r²SCAN single point (13 atoms, 120 k-points): 10 s on 16 vCPUs (Intel Xeon).", "r²SCAN single point with band energies (13 atoms, 30 k-points, bands at 79 k-points): 7 s on 16 vCPUs (AMD EPYC).", "r²SCAN single point with band energies, 2 runs (13 atoms, 30 k-points): 14 s (bands at 33 k-points) and 19 s (bands at 15 k-points) on 4 vCPUs (Intel Xeon).", "r²SCAN+SOC single point with band energies (13 atoms, 30 k-points, with a search for the band edges over many further k-points): 24 s on 16 vCPUs (Intel Xeon).", "Together these used 14 vCPU-minutes."]}}